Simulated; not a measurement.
{"series": "Zr(N(CH3)2)(Cp)* (Cp is cyclopentadienyl, C5H5), on the clean faces of conductors", "what_changes": "the face", "about": "These values are gathered from the members' own records, and the series may have further members that aren't given here. A pair of members is compared in the methods that have both. The methods disagree on it if two put it in opposite orders, each by more than any stated margin, and it's otherwise too close to tell if one is within that margin. Signs are counted likewise. A percentage is null where the mean size is within the margin. Agreement between methods doesn't show that they're right.", "quantities": [{"quantity": "the energy of Zr(solid) + 7 CH4(g) + NH3(g) → Zr(N(CH3)2)(Cp)* + 10 H2(g), in eV", "methods_and_checks": ["Plane-wave PAW DFT. rev-vdW-DF2 made the structures and vibrations, from starts that learned potentials proposed, and r²SCAN+rVV10, optB88-vdW and RPBE are single points on those structures. optB88-vdW is close kin to rev-vdW-DF2, so their agreement shows little, and RPBE has no dispersion, so it binds large fragments too weakly. A star marks what is adsorbed. Each fragment is alone in its cell on a clean face, where a film that grows is crowded and rough. Energies are electronic, with no zero-point energy unless they say so. Against 9 binding energies of H, O and small molecules on Ru, Rh and Ir, derived from measurements, the mean absolute error was 0.33 eV (29% of the mean size) in rev-vdW-DF2, 0.49 (43%) in r²SCAN+rVV10, 0.33 (29%) in optB88-vdW and 0.29 (25%) in RPBE. In rev-vdW-DF2, all of them were too strong. RPBE's error is mostly that of NH₃ and two alkanes, which it binds too weakly or not at all. In rev-vdW-DF2, 7 differences between them of over 0.2 eV (0.61 on average) were 25% off, and 100% had the right sign. So rev-vdW-DF2 missed our pass mark (0.2 eV and 25%, with differences under 50% off and 85% right in sign). Trends between faces are barely tested. No measured case had a halogen, a precursor or a large ligand, or was on Mo or a compound. In all 26 whole reactions that were checked against tabulated enthalpies (of metal halides, carbonyls and RuO₄), all four methods put the way from the gaseous precursor to the film too far uphill, by a mean 1.6 to 1.9 eV a molecule (47% to 57% of the mean size). Their spread doesn't show this error, and how it's shared among the steps is unknown."], "members": [{"member": "D0₂₃-ZrAl₃(110)", "rev-vdW-DF2": 4.08, "r²SCAN+rVV10": 4.74, "optB88-vdW": 3.95, "RPBE": 6.31}, {"member": "ZrSi₂(021)", "rev-vdW-DF2": 3.93, "r²SCAN+rVV10": 4.62, "optB88-vdW": 3.83, "RPBE": 6.57}], "agreement": {"margin": 0.05, "all methods but RPBE": {"on_each_member's_sign": {"agree": 2, "disagree": 0}, "on_each_pair's_order": {"agree": 1, "disagree": 0}}, "all methods": {"on_each_member's_sign": {"agree": 2, "disagree": 0}, "on_each_pair's_order": {"agree": 0, "disagree": 1}}, "r²SCAN+rVV10 against rev-vdW-DF2": {"on_each_member's_sign": {"agree": 2, "disagree": 0}, "on_each_pair's_order": {"agree": 1, "disagree": 0}, "mean_difference": 0.675, "mean_absolute_difference_as_percent_of_the_mean_size": 16.9, "mean_absolute_difference_in_changes_between_members_as_percent_of_their_mean_size": 20.0}, "optB88-vdW against rev-vdW-DF2": {"on_each_member's_sign": {"agree": 2, "disagree": 0}, "on_each_pair's_order": {"agree": 1, "disagree": 0}, "mean_difference": -0.115, "mean_absolute_difference_as_percent_of_the_mean_size": 2.9, "mean_absolute_difference_in_changes_between_members_as_percent_of_their_mean_size": 20.0}, "RPBE against rev-vdW-DF2": {"on_each_member's_sign": {"agree": 2, "disagree": 0}, "on_each_pair's_order": {"agree": 0, "disagree": 1}, "mean_difference": 2.43, "mean_absolute_difference_as_percent_of_the_mean_size": 60.8, "mean_absolute_difference_in_changes_between_members_as_percent_of_their_mean_size": 273.3}}}]}